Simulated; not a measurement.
{"formula": "RbNaYCl5", "space_group": "C2/c", "property": "refractive index and optical absorption", "method": {"name": "r²SCAN+rVV10 by independent particles, moved to HSE06's gap, without excitons, local fields, phonons or spin–orbit coupling", "program": "dft", "known_error": "In our tests on 54 crystals with direct gaps over 1.2 eV, it missed the refractive index measured below the gap by 3% on average, while Abbe numbers were about a quarter too high, and absorption near the edge was often only half the measured."}, "notes": ["The onsets rest on HSE06's gap, which is too narrow in such halides, and leave out excitons, which lower a real edge and so take back part of that error. In our tests on five, that gap lay from 1.5 eV under the measured edge of absorption to 0.3 above it.", "The remaining notes are on the crystal's structure and ground state.", "The gap of a halide in r²SCAN+rVV10 is typically 25 to 35% too narrow, by our tests."], "values": {"refractive_index_at_long_wavelengths": 1.61, "electronic_permittivity": 2.61, "refractive_index_at_589_nm": 1.64, "refractive_index_at_589_nm_by_polarisation": {"along c": 1.62, "perpendicular to the bc plane": 1.64, "along b": 1.64}, "birefringence_at_long_wavelengths": 0.019, "birefringence_at_589_nm": 0.021, "abbe_number": 42, "onset_of_direct_absorption_at_1_per_μm_eV": 6.44, "onset_above_band_gap_eV": 0.18, "onset_of_direct_absorption_at_10_per_μm_eV": 6.65, "direct_absorption_at_589_nm_per_μm": 0, "efficiency_of_an_ideal_solar_cell_0.5_μm_thick_by_direct_absorption_percent": 0.0}, "structure": {"cell": {"a": 8.403, "b": 12.561, "c": 9.762, "beta": 106.61}, "sites": [["Rb", "4e", 0, 0.3506, 0.25], ["Na", "4e", 0, 0.6747, 0.25], ["Y", "4a", 0, 0, 0], ["Cl", "4e", 0, 0.0839, 0.25], ["Cl", "8f", 0.1101, 0.188, 0.5978], ["Cl", "8f", 0.1894, 0.4416, 0.9624]], "relaxed_in": "r²SCAN+rVV10", "starting_structure": "a calculated one from the Alexandria database"}, "ground_state": {"method": "r²SCAN+rVV10", "program": "dft", "energy_above_hull_meV_per_atom": 61, "magnetic_order": "none"}, "notes_on_the_results": {"notes": ["Every transition is moved up by 0.92 eV, which makes the least direct gap 6.26 eV, as in HSE06. That is also its band gap.", "The transition across r²SCAN+rVV10's least direct gap, at Γ, is weak: its Kane energy 2|p|²/m is 0.13 eV, as a mean over polarisations. The first transition at that point whose mean Kane energy is 1 eV or more lies 0.42 eV higher.", "Some polarisation reaches 1 per μm at 6.41 eV, and at 6.50 eV all of them do, a spread of 0.09 eV. The first polarisation lies nearly perpendicular to the bc plane and the last along b, 90° apart.", "Up to 13 eV, the mean ε₂, smoothed by 0.1 eV, has peaks of 3.5 at 7.2 eV and 3.2 at 9.7 eV."]}, "run_times": {"this_property": ["HSE06 single point with band energies (16 atoms, 12 k-points, bands at 6 k-points): 25 s on 16 vCPUs (Intel Xeon).", "r²SCAN+rVV10 single point with independent-particle optics (16 atoms, 45 k-points, 160 bands, k·p interpolation between the k-points): 16 s on 16 vCPUs (AMD EPYC).", "r²SCAN+rVV10 single point with independent-particle optics (16 atoms, 45 k-points, 1 k-point for the optics, 57 empty bands): 10 s on 16 vCPUs (AMD EPYC).", "Together these used 14 vCPU-minutes."]}}